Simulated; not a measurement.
{"material": "amorphous Hf₀.₆Ti₀.₄O₁.₄₅N₀.₃₆ on GaN", "family": "amorphous insulators on GaN and silicon carbide", "design": {"channel": "GaN", "host": "Hf", "guest": "Ti", "share": 0.4, "nitrogen": 0.2}, "what": "one periodic stack of partly crystallised Hf₀.₆Ti₀.₄O₁.₄₅N₀.₃₆ and GaN(0001), with two interfaces", "formula": "Ga120Hf24Ti16H18N136O65", "method": "Quenched from the melt with the learned potential PET-MAD, and partly relaxed in r²SCAN with the channel's inner planes held. The barriers use this stack's line-up, HSE06 edges for the channel, and dielectric-dependent PBE0 edges for the vibrating glass. The channel is two mirrored halves, whose backs are capped with hydrogen and face each other across a gap.", "check_against_measurements": {"summary": "Barriers for holes were compared with 18 photoemission values from three groups, mostly of simple oxides on GaN. A change of insulator within one group's values was 0.63 eV off, against 1.03 eV for predicting no change, but among the metal oxides alone it was hardly better than predicting no change. Barriers for electrons failed the same check (1.6 eV off, no better than no change), and oxynitrides, the interface's own dipole and the other properties are unchecked.", "properties": {"barrier for holes": {"bar": "missed, with an error in a change of 0.63 eV, where 0.5 was allowed and predicting no change gives 1.03", "least_change_taken_as_resolved": "0.65 eV"}}, "failed": {"barrier for electrons": "an error in a change of 1.63 eV, against a bar of 0.50 and 1.60 for predicting no change"}}, "known_limit": "Against 12 measured cases on GaN and SiC, ten of this method's conduction edges were within about 0.8 eV, as often high as low. MgO's was about 3 eV too low, and that of an oxide of Al and Ti 1.5 eV too high. So a change in the barrier for electrons between insulators was no better than predicting none.", "caveats": ["By our own rule, a cell is partly crystallised if its cations' strongest Bragg peak is over half a perfect crystal's. Glassy ones have 0.15 to 0.4 of it, and some lie between.", "The hybrid's gaps of these glasses can miss those of real films by about 2 eV either way. Silica's is 9.9 eV against a measured 8.9 (Afanas'ev and Stesmans, 2000), and MgO's barriers on GaN are 2.3 eV for holes and 0.1 for electrons, against a measured 1.2 and 2.8 (Supardan and colleagues, 2019)."], "against_photoemission": "This very pair wasn't compared. In the check's HfO₂ on GaN, the barrier for holes is 0.31 eV above the median of 2 series of measurements (whose values span 1.3 eV). Nitrogen moves the valence edge, and this design may miss by another amount.", "quench_ps": 13.8, "partly_crystallised": true, "strongest_bragg_peak_of_the_cations": 0.583, "barriers_ev": {"electrons": 0.774, "holes": 0.099}, "r2scan_gap_at_one_k_point_ev": 2.25, "largest_force_left_ev_angstrom": 0.076, "structure_from_learned_potential": {"lattice_angstrom": [[9.567, 5.524, 0.0], [-9.567, 5.524, 0.0], [0.0, 0.0, 46.564]], "sites_fractional": [["Ga", 0.0009, 0.4994, 0.6004], ["Ga", 0.165, 0.8319, 0.603], ["Ga", 0.0029, 0.0004, 0.6023], ["Ga", 0.1706, 0.3321, 0.6018], ["Ga", 0.3366, 0.6669, 0.6035], ["Ga", 0.3367, 0.1672, 0.6033], ["Ga", 0.5037, 0.4991, 0.6038], ["Ga", 0.6671, 0.8327, 0.6039], ["Ga", 0.5007, 0.9965, 0.6013], ["Ga", 0.6688, 0.3343, 0.6014], ["Ga", 0.8338, 0.6667, 0.602], ["Ga", 0.8371, 0.1676, 0.6023], ["N", 0.1693, 0.6671, 0.5893], ["N", 0.3335, 0.9984, 0.5896], ["N", 0.1688, 0.1652, 0.5886], ["N", 0.3372, 0.4998, 0.5898], ["N", 0.5023, 0.832, 0.5883], ["N", 0.5027, 0.3339, 0.5885], ["N", 0.6674, 0.6664, 0.5892], ["N", 0.835, 0.9991, 0.5891], ["N", 0.6681, 0.1667, 0.5887], ["N", 0.8343, 0.501, 0.5882], ["N", 0.9989, 0.8328, 0.5886], ["N", 0.0042, 0.3337, 0.5881], ["Ga", 0.1678, 0.6673, 0.547], ["Ga", 0.3332, 1.0, 0.5471], ["Ga", 0.1669, 0.1663, 0.5468], ["Ga", 0.3343, 0.5003, 0.5473], ["Ga", 0.5006, 0.8329, 0.5467], ["Ga", 0.5002, 0.3337, 0.5468], ["Ga", 0.6665, 0.6667, 0.5471], ["Ga", 0.8333, 0.9993, 0.5471], ["Ga", 0.6669, 0.1667, 0.5467], ["Ga", 0.8331, 0.5003, 0.5463], ["Ga", 0.9998, 0.8334, 0.5467], ["Ga", 0.0005, 0.333, 0.5464], ["N", 0.0, 0.5, 0.533], ["N", 0.1667, 0.8333, 0.533], ["N", 0.0, 0.0, 0.533], ["N", 0.1667, 0.3333, 0.533], ["N", 0.3333, 0.6667, 0.533], ["N", 0.3333, 0.1667, 0.533], ["N", 0.5, 0.5, 0.533], ["N", 0.6667, 0.8333, 0.533], ["N", 0.5, 0.0, 0.533], ["N", 0.6667, 0.3333, 0.533], ["N", 0.8333, 0.6667, 0.533], ["N", 0.8333, 0.1667, 0.533], ["Ga", 0.0, 0.5, 0.491], ["Ga", 0.1667, 0.8333, 0.491], ["Ga", 0.0, 0.0, 0.491], ["Ga", 0.1667, 0.3333, 0.491], ["Ga", 0.3333, 0.6667, 0.491], ["Ga", 0.3333, 0.1667, 0.491], ["Ga", 0.5, 0.5, 0.491], ["Ga", 0.6667, 0.8333, 0.491], ["Ga", 0.5, 0.0, 0.491], ["Ga", 0.6667, 0.3333, 0.491], ["Ga", 0.8333, 0.6667, 0.491], ["Ga", 0.8333, 0.1667, 0.491], ["N", 0.1667, 0.6667, 0.4773], ["N", 0.3333, 1.0, 0.4773], ["N", 0.1667, 0.1667, 0.4773], ["N", 0.3333, 0.5, 0.4773], ["N", 0.5, 0.8333, 0.4773], ["N", 0.5, 0.3333, 0.4773], ["N", 0.6667, 0.6667, 0.4773], ["N", 0.8333, 1.0, 0.4773], ["N", 0.6667, 0.1667, 0.4773], ["N", 0.8333, 0.5, 0.4773], ["N", 0.0, 0.8333, 0.4773], ["N", 1.0, 0.3333, 0.4773], ["Ga", 0.1667, 0.6667, 0.4352], ["Ga", 0.3333, 1.0, 0.4352], ["Ga", 0.1667, 0.1667, 0.4352], ["Ga", 0.3333, 0.5, 0.4352], ["Ga", 0.5, 0.8333, 0.4352], ["Ga", 0.5, 0.3333, 0.4352], ["Ga", 0.6667, 0.6667, 0.4352], ["Ga", 0.8333, 1.0, 0.4352], ["Ga", 0.6667, 0.1667, 0.4352], ["Ga", 0.8333, 0.5, 0.4352], ["Ga", 0.0, 0.8333, 0.4352], ["Ga", 1.0, 0.3333, 0.4352], ["N", 0.0, 0.5, 0.4215], ["N", 0.1667, 0.8333, 0.4215], ["N", 0.0, 0.0, 0.4215], ["N", 0.1667, 0.3333, 0.4215], ["N", 0.3333, 0.6667, 0.4215], ["N", 0.3333, 0.1667, 0.4215], ["N", 0.5, 0.5, 0.4215], ["N", 0.6667, 0.8333, 0.4215], ["N", 0.5, 0.0, 0.4215], ["N", 0.6667, 0.3333, 0.4215], ["N", 0.8333, 0.6667, 0.4215], ["N", 0.8333, 0.1667, 0.4215], ["Ga", 0.0, 0.5, 0.3795], ["Ga", 0.1667, 0.8333, 0.3795], ["Ga", 0.0, 0.0, 0.3795], ["Ga", 0.1667, 0.3333, 0.3795], ["Ga", 0.3333, 0.6667, 0.3795], ["Ga", 0.3333, 0.1667, 0.3795], ["Ga", 0.5, 0.5, 0.3795], ["Ga", 0.6667, 0.8333, 0.3795], ["Ga", 0.5, 0.0, 0.3795], ["Ga", 0.6667, 0.3333, 0.3795], ["Ga", 0.8333, 0.6667, 0.3795], ["Ga", 0.8333, 0.1667, 0.3795], ["N", 0.1667, 0.6667, 0.3657], ["N", 0.3333, 1.0, 0.3657], ["N", 0.1667, 0.1667, 0.3657], ["N", 0.3333, 0.5, 0.3657], ["N", 0.5, 0.8333, 0.3657], ["N", 0.5, 0.3333, 0.3657], ["N", 0.6667, 0.6667, 0.3657], ["N", 0.8333, 1.0, 0.3657], ["N", 0.6667, 0.1667, 0.3657], ["N", 0.8333, 0.5, 0.3657], ["N", 0.0, 0.8333, 0.3657], ["N", 1.0, 0.3333, 0.3657], ["H", 0.3333, 1.0, 0.3438], ["H", 0.1667, 0.1667, 0.3438], ["H", 0.3333, 0.5, 0.3438], ["H", 0.5, 0.8333, 0.3438], ["H", 0.6667, 0.6667, 0.3438], ["H", 0.6667, 0.1667, 0.3438], ["H", 0.8333, 0.5, 0.3438], ["H", 0.0, 0.8333, 0.3438], ["H", 1.0, 0.3333, 0.3438], ["Ga", 0.0002, 0.5061, 0.9995], ["Ga", 0.1666, 0.8357, 0.0008], ["Ga", 0.0012, 0.0008, 0.0009], ["Ga", 0.1641, 0.3334, 0.9988], ["Ga", 0.3311, 0.6662, 0.0001], ["Ga", 0.3343, 0.1682, 0.9983], ["Ga", 0.495, 0.4993, 0.9999], ["Ga", 0.6648, 0.8338, 0.9998], ["Ga", 0.5, 0.0015, 0.0013], ["Ga", 0.6648, 0.3329, 0.0011], ["Ga", 0.8329, 0.669, 0.0011], ["Ga", 0.8316, 0.1646, 0.0007], ["N", 0.1663, 0.6689, 0.0144], ["N", 0.3341, 0.0032, 0.014], ["N", 0.1682, 0.1691, 0.0134], ["N", 0.3285, 0.4987, 0.0141], ["N", 0.4986, 0.8338, 0.0141], ["N", 0.4983, 0.3345, 0.0136], ["N", 0.664, 0.6662, 0.0131], ["N", 0.8331, 0.9978, 0.014], ["N", 0.667, 0.1668, 0.0142], ["N", 0.8315, 0.5001, 0.0135], ["N", 0.9998, 0.8352, 0.0146], ["N", 0.9976, 0.3356, 0.0126], ["Ga", 0.1669, 0.6669, 0.0559], ["Ga", 0.3334, 0.0008, 0.0558], ["Ga", 0.1676, 0.1675, 0.0554], ["Ga", 0.3325, 0.4996, 0.0557], ["Ga", 0.4997, 0.8332, 0.0558], ["Ga", 0.4992, 0.3333, 0.0556], ["Ga", 0.6661, 0.6665, 0.0555], ["Ga", 0.8333, 0.9993, 0.0559], ["Ga", 0.6668, 0.1665, 0.0561], ["Ga", 0.8335, 0.4999, 0.0557], ["Ga", 0.0004, 0.8339, 0.0562], ["Ga", 0.0003, 0.3341, 0.0552], ["N", 0.0, 0.5, 0.0695], ["N", 0.1667, 0.8333, 0.0695], ["N", 0.0, 0.0, 0.0695], ["N", 0.1667, 0.3333, 0.0695], ["N", 0.3333, 0.6667, 0.0695], ["N", 0.3333, 0.1667, 0.0695], ["N", 0.5, 0.5, 0.0695], ["N", 0.6667, 0.8333, 0.0695], ["N", 0.5, 0.0, 0.0695], ["N", 0.6667, 0.3333, 0.0695], ["N", 0.8333, 0.6667, 0.0695], ["N", 0.8333, 0.1667, 0.0695], ["Ga", 0.0, 0.5, 0.1116], ["Ga", 0.1667, 0.8333, 0.1116], ["Ga", 0.0, 0.0, 0.1116], ["Ga", 0.1667, 0.3333, 0.1116], ["Ga", 0.3333, 0.6667, 0.1116], ["Ga", 0.3333, 0.1667, 0.1116], ["Ga", 0.5, 0.5, 0.1116], ["Ga", 0.6667, 0.8333, 0.1116], ["Ga", 0.5, 0.0, 0.1116], ["Ga", 0.6667, 0.3333, 0.1116], ["Ga", 0.8333, 0.6667, 0.1116], ["Ga", 0.8333, 0.1667, 0.1116], ["N", 0.1667, 0.6667, 0.1253], ["N", 0.3333, 1.0, 0.1253], ["N", 0.1667, 0.1667, 0.1253], ["N", 0.3333, 0.5, 0.1253], ["N", 0.5, 0.8333, 0.1253], ["N", 0.5, 0.3333, 0.1253], ["N", 0.6667, 0.6667, 0.1253], ["N", 0.8333, 1.0, 0.1253], ["N", 0.6667, 0.1667, 0.1253], ["N", 0.8333, 0.5, 0.1253], ["N", 0.0, 0.8333, 0.1253], ["N", 1.0, 0.3333, 0.1253], ["Ga", 0.1667, 0.6667, 0.1673], ["Ga", 0.3333, 1.0, 0.1673], ["Ga", 0.1667, 0.1667, 0.1673], ["Ga", 0.3333, 0.5, 0.1673], ["Ga", 0.5, 0.8333, 0.1673], ["Ga", 0.5, 0.3333, 0.1673], ["Ga", 0.6667, 0.6667, 0.1673], ["Ga", 0.8333, 1.0, 0.1673], ["Ga", 0.6667, 0.1667, 0.1673], ["Ga", 0.8333, 0.5, 0.1673], ["Ga", 0.0, 0.8333, 0.1673], ["Ga", 1.0, 0.3333, 0.1673], ["N", 0.0, 0.5, 0.1811], ["N", 0.1667, 0.8333, 0.1811], ["N", 0.0, 0.0, 0.1811], ["N", 0.1667, 0.3333, 0.1811], ["N", 0.3333, 0.6667, 0.1811], ["N", 0.3333, 0.1667, 0.1811], ["N", 0.5, 0.5, 0.1811], ["N", 0.6667, 0.8333, 0.1811], ["N", 0.5, 0.0, 0.1811], ["N", 0.6667, 0.3333, 0.1811], ["N", 0.8333, 0.6667, 0.1811], ["N", 0.8333, 0.1667, 0.1811], ["Ga", 0.0, 0.5, 0.2231], ["Ga", 0.1667, 0.8333, 0.2231], ["Ga", 0.0, 0.0, 0.2231], ["Ga", 0.1667, 0.3333, 0.2231], ["Ga", 0.3333, 0.6667, 0.2231], ["Ga", 0.3333, 0.1667, 0.2231], ["Ga", 0.5, 0.5, 0.2231], ["Ga", 0.6667, 0.8333, 0.2231], ["Ga", 0.5, 0.0, 0.2231], ["Ga", 0.6667, 0.3333, 0.2231], ["Ga", 0.8333, 0.6667, 0.2231], ["Ga", 0.8333, 0.1667, 0.2231], ["N", 0.1667, 0.6667, 0.2369], ["N", 0.3333, 1.0, 0.2369], ["N", 0.1667, 0.1667, 0.2369], ["N", 0.3333, 0.5, 0.2369], ["N", 0.5, 0.8333, 0.2369], ["N", 0.5, 0.3333, 0.2369], ["N", 0.6667, 0.6667, 0.2369], ["N", 0.8333, 1.0, 0.2369], ["N", 0.6667, 0.1667, 0.2369], ["N", 0.8333, 0.5, 0.2369], ["N", 0.0, 0.8333, 0.2369], ["N", 1.0, 0.3333, 0.2369], ["H", 0.3333, 1.0, 0.2588], ["H", 0.1667, 0.1667, 0.2588], ["H", 0.3333, 0.5, 0.2588], ["H", 0.5, 0.8333, 0.2588], ["H", 0.6667, 0.6667, 0.2588], ["H", 0.6667, 0.1667, 0.2588], ["H", 0.8333, 0.5, 0.2588], ["H", 0.0, 0.8333, 0.2588], ["H", 1.0, 0.3333, 0.2588], ["O", 0.196, 0.0144, 0.8569], ["O", 0.9756, 0.479, 0.6401], ["Ti", 0.6723, 0.5188, 0.905], ["O", 0.7592, 0.0029, 0.7977], ["N", 0.6677, 0.8265, 0.6447], ["Ti", 0.4025, 0.3727, 0.7314], ["Hf", 0.6493, 0.4101, 0.8326], ["O", 0.1685, 0.6818, 0.9099], ["O", 0.1798, 0.6406, 0.7507], ["O", 0.888, 0.2901, 0.803], ["Ti", 0.1717, 0.0011, 0.937], ["N", 0.9981, 0.183, 0.6914], ["O", 0.805, 0.3546, 0.8676], ["O", 0.0457, 0.7131, 0.8589], ["Hf", 0.0237, 0.3481, 0.6646], ["Ti", 0.8316, 0.2248, 0.8905], ["Hf", 0.1594, 0.6857, 0.7096], ["Hf", 0.8536, 0.5149, 0.6672], ["O", 0.8234, 0.1257, 0.9616], ["O", 0.5187, 0.9929, 0.6416], ["N", 0.3347, 0.8484, 0.6924], ["O", 0.9269, 0.1746, 0.8622], ["N", 0.3598, 0.3197, 0.6926], ["O", 0.2032, 0.412, 0.8029], ["O", 0.4845, 0.2652, 0.7399], ["O", 0.0967, 0.4923, 0.8516], ["Hf", 0.6686, 0.6732, 0.6694], ["N", 0.2854, 0.1115, 0.7941], ["Ti", 0.8323, 0.9312, 0.7739], ["O", 0.8231, 0.3269, 0.6918], ["O", 0.2798, 0.3211, 0.7621], ["N", 0.1725, 0.9992, 0.6908], ["Ti", 0.5069, 0.6832, 0.7394], ["O", 0.332, 0.9973, 0.9142], ["Hf", 0.4814, 0.8206, 0.6686], ["O", 0.0126, 0.0062, 0.6439], ["O", 0.8627, 0.5689, 0.91], ["O", 0.6426, 0.3034, 0.9617], ["O", 0.8528, 0.8355, 0.6852], ["O", 0.4359, 0.2686, 0.839], ["O", 0.1627, 0.3229, 0.6423], ["Hf", 0.7044, 0.1453, 0.7887], ["O", 0.507, 0.8353, 0.9179], ["Ti", 0.9935, 0.6925, 0.9396], ["Hf", 0.6668, 0.1592, 0.6629], ["Hf", 0.331, 0.3357, 0.9331], ["N", 0.329, 0.6672, 0.9594], ["O", 0.5356, 0.4406, 0.7987], ["N", 0.1685, 0.8486, 0.96], ["O", 0.332, 0.5101, 0.9157], ["Ti", 0.4987, 0.6741, 0.9364], ["O", 0.0561, 0.8572, 0.9116], ["O", 0.3539, 0.682, 0.6423], ["Ti", 0.4904, 0.3278, 0.6652], ["Ti", 0.8949, 0.195, 0.7243], ["O", 0.151, 0.217, 0.8365], ["O", 0.5246, 0.1766, 0.6905], ["O", 0.6753, 0.3358, 0.6426], ["Hf", 0.0511, 0.0733, 0.8669], ["O", 0.9771, 0.8962, 0.785], ["O", 0.8291, 0.6542, 0.6432], ["O", 0.3821, 0.9343, 0.8544], ["O", 0.6427, 0.8311, 0.96], ["Hf", 0.2096, 0.4724, 0.7614], ["Ti", 0.0338, 0.857, 0.6689], ["Hf", 0.3404, 0.838, 0.9388], ["Ti", 0.1711, 0.9531, 0.7748], ["O", 0.7773, 0.4843, 0.7507], ["N", 0.9836, 0.3649, 0.9086], ["N", 0.1479, 0.3243, 0.9572], ["O", 0.8627, 0.6837, 0.9619], ["O", 0.1274, 0.8269, 0.6413], ["N", 0.8438, 0.1721, 0.6427], ["O", 0.4822, 0.9875, 0.7937], ["Hf", 0.6725, 0.3281, 0.7243], ["O", 0.5023, 0.0068, 0.9601], ["O", 0.694, 0.7559, 0.7651], ["O", 0.7254, 0.1961, 0.7457], ["O", 0.3396, 0.5254, 0.7274], ["O", 0.6277, 0.6459, 0.9155], ["O", 0.3981, 0.6552, 0.7748], ["Hf", 0.6996, 0.5742, 0.7746], ["O", 0.6555, 0.5119, 0.8678], ["O", 0.0238, 0.0198, 0.9602], ["O", 0.8346, 0.0532, 0.9117], ["N", 0.8082, 0.5955, 0.8126], ["Hf", 0.4034, 0.0741, 0.8249], ["N", 0.3481, 0.1994, 0.6429], ["Ti", 0.3366, 0.0076, 0.7068], ["O", 0.1678, 0.8316, 0.8015], ["Hf", 0.2186, 0.8759, 0.8785], ["O", 0.5093, 0.8535, 0.7398], ["O", 0.9225, 0.8958, 0.8476], ["O", 0.6197, 0.2207, 0.8182], ["Hf", 0.9751, 0.7779, 0.8248], ["O", 0.6857, 0.0193, 0.6886], ["Hf", 0.036, 0.3234, 0.8301], ["Ti", 0.5187, 0.1905, 0.9373], ["O", 0.0214, 0.5448, 0.9595], ["O", 0.68, 0.4762, 0.6903], ["O", 0.5334, 0.501, 0.644], ["Hf", 0.1555, 0.4984, 0.9353], ["O", 0.547, 0.7108, 0.6962], ["N", 0.1413, 0.1555, 0.9113], ["O", 0.9898, 0.6832, 0.6918], ["O", 0.1163, 0.5138, 0.6908], ["Hf", 0.3656, 0.825, 0.7675], ["Hf", 0.8386, 0.0031, 0.6671], ["Hf", 0.987, 0.5254, 0.8801], ["O", 0.6573, 0.1427, 0.9152], ["Hf", 0.3185, 0.3001, 0.8064], ["O", 0.0217, 0.3329, 0.7442], ["Hf", 0.1892, 0.1788, 0.6704], ["Ti", 0.6827, 0.0042, 0.9355], ["N", 0.268, 0.9235, 0.7437], ["Ti", 0.0067, 0.1524, 0.9375], ["O", 0.874, 0.0402, 0.7431], ["O", 0.4675, 0.4985, 0.9605], ["O", 0.5641, 0.5383, 0.7395], ["O", 0.5133, 0.338, 0.915], ["N", 0.3432, 0.1709, 0.9566]]}, "structure_after_r2scan": {"lattice_angstrom": [[9.567, 5.524, 0.0], [-9.567, 5.524, 0.0], [0.0, 0.0, 46.564]], "sites_fractional": [["Ga", 0.9987, 0.4988, 0.6006], ["Ga", 0.163, 0.8316, 0.6032], ["Ga", 0.0008, 1.0, 0.6026], ["Ga", 0.1683, 0.3321, 0.602], ["Ga", 0.3346, 0.6667, 0.6033], ["Ga", 0.3346, 0.1674, 0.6033], ["Ga", 0.5023, 0.4991, 0.6037], ["Ga", 0.665, 0.832, 0.6041], ["Ga", 0.499, 0.9963, 0.6013], ["Ga", 0.6667, 0.3337, 0.6015], ["Ga", 0.8321, 0.6663, 0.6022], ["Ga", 0.8351, 0.1673, 0.6027], ["N", 0.167, 0.6668, 0.5893], ["N", 0.3318, 0.9984, 0.5896], ["N", 0.1667, 0.1652, 0.5887], ["N", 0.3356, 0.4994, 0.5898], ["N", 0.5004, 0.8318, 0.5882], ["N", 0.5011, 0.3339, 0.5885], ["N", 0.6661, 0.6661, 0.5891], ["N", 0.8335, 0.9988, 0.5892], ["N", 0.6664, 0.1664, 0.5887], ["N", 0.8324, 0.5007, 0.5883], ["N", 0.9972, 0.8328, 0.5886], ["N", 0.0024, 0.3336, 0.5882], ["Ga", 0.1674, 0.6673, 0.5471], ["Ga", 0.333, 1.0, 0.5473], ["Ga", 0.1666, 0.1663, 0.5469], ["Ga", 0.3341, 0.5002, 0.5474], ["Ga", 0.5005, 0.833, 0.5468], ["Ga", 0.5, 0.3337, 0.5469], ["Ga", 0.6664, 0.6668, 0.5472], ["Ga", 0.8331, 0.9994, 0.5473], ["Ga", 0.6668, 0.1667, 0.5468], ["Ga", 0.8329, 0.5003, 0.5465], ["Ga", 0.9994, 0.8334, 0.5469], ["Ga", 0.0003, 0.3329, 0.5466], ["N", 0.0, 0.5, 0.533], ["N", 0.1667, 0.8333, 0.533], ["N", 0.0, 0.0, 0.533], ["N", 0.1667, 0.3333, 0.533], ["N", 0.3333, 0.6667, 0.533], ["N", 0.3333, 0.1667, 0.533], ["N", 0.5, 0.5, 0.533], ["N", 0.6667, 0.8333, 0.533], ["N", 0.5, 0.0, 0.533], ["N", 0.6667, 0.3333, 0.533], ["N", 0.8333, 0.6667, 0.533], ["N", 0.8333, 0.1667, 0.533], ["Ga", 0.0, 0.5, 0.491], ["Ga", 0.1667, 0.8333, 0.491], ["Ga", 0.0, 0.0, 0.491], ["Ga", 0.1667, 0.3333, 0.491], ["Ga", 0.3333, 0.6667, 0.491], ["Ga", 0.3333, 0.1667, 0.491], ["Ga", 0.5, 0.5, 0.491], ["Ga", 0.6667, 0.8333, 0.491], ["Ga", 0.5, 0.0, 0.491], ["Ga", 0.6667, 0.3333, 0.491], ["Ga", 0.8333, 0.6667, 0.491], ["Ga", 0.8333, 0.1667, 0.491], ["N", 0.1667, 0.6667, 0.4773], ["N", 0.3333, 1.0, 0.4773], ["N", 0.1667, 0.1667, 0.4773], ["N", 0.3333, 0.5, 0.4773], ["N", 0.5, 0.8333, 0.4773], ["N", 0.5, 0.3333, 0.4773], ["N", 0.6667, 0.6667, 0.4773], ["N", 0.8333, 1.0, 0.4773], ["N", 0.6667, 0.1667, 0.4773], ["N", 0.8333, 0.5, 0.4773], ["N", 0.0, 0.8333, 0.4773], ["N", 1.0, 0.3333, 0.4773], ["Ga", 0.1667, 0.6667, 0.4352], ["Ga", 0.3333, 1.0, 0.4352], ["Ga", 0.1667, 0.1667, 0.4352], ["Ga", 0.3333, 0.5, 0.4352], ["Ga", 0.5, 0.8333, 0.4352], ["Ga", 0.5, 0.3333, 0.4352], ["Ga", 0.6667, 0.6667, 0.4352], ["Ga", 0.8333, 1.0, 0.4352], ["Ga", 0.6667, 0.1667, 0.4352], ["Ga", 0.8333, 0.5, 0.4352], ["Ga", 0.0, 0.8333, 0.4352], ["Ga", 1.0, 0.3333, 0.4352], ["N", 0.0, 0.5, 0.4215], ["N", 0.1667, 0.8333, 0.4215], ["N", 0.0, 0.0, 0.4215], ["N", 0.1667, 0.3333, 0.4215], ["N", 0.3333, 0.6667, 0.4215], ["N", 0.3333, 0.1667, 0.4215], ["N", 0.5, 0.5, 0.4215], ["N", 0.6667, 0.8333, 0.4215], ["N", 0.5, 0.0, 0.4215], ["N", 0.6667, 0.3333, 0.4215], ["N", 0.8333, 0.6667, 0.4215], ["N", 0.8333, 0.1667, 0.4215], ["Ga", 0.0, 0.5, 0.3795], ["Ga", 0.1667, 0.8333, 0.3795], ["Ga", 0.0, 0.0, 0.3795], ["Ga", 0.1667, 0.3333, 0.3795], ["Ga", 0.3333, 0.6667, 0.3795], ["Ga", 0.3333, 0.1667, 0.3795], ["Ga", 0.5, 0.5, 0.3795], ["Ga", 0.6667, 0.8333, 0.3795], ["Ga", 0.5, 0.0, 0.3795], ["Ga", 0.6667, 0.3333, 0.3795], ["Ga", 0.8333, 0.6667, 0.3795], ["Ga", 0.8333, 0.1667, 0.3795], ["N", 0.1667, 0.6667, 0.3657], ["N", 0.3333, 1.0, 0.3657], ["N", 0.1667, 0.1667, 0.3657], ["N", 0.3333, 0.5, 0.3657], ["N", 0.5, 0.8333, 0.3657], ["N", 0.5, 0.3333, 0.3657], ["N", 0.6667, 0.6667, 0.3657], ["N", 0.8333, 1.0, 0.3657], ["N", 0.6667, 0.1667, 0.3657], ["N", 0.8333, 0.5, 0.3657], ["N", 0.0, 0.8333, 0.3657], ["N", 1.0, 0.3333, 0.3657], ["H", 0.3333, 1.0, 0.3438], ["H", 0.1667, 0.1667, 0.3438], ["H", 0.3333, 0.5, 0.3438], ["H", 0.5, 0.8333, 0.3438], ["H", 0.6667, 0.6667, 0.3438], ["H", 0.6667, 0.1667, 0.3438], ["H", 0.8333, 0.5, 0.3438], ["H", 0.0, 0.8333, 0.3438], ["H", 1.0, 0.3333, 0.3438], ["Ga", 0.0015, 0.5059, 0.9994], ["Ga", 0.1679, 0.8355, 0.0004], ["Ga", 0.0026, 0.0009, 0.0007], ["Ga", 0.1656, 0.3329, 0.9986], ["Ga", 0.3323, 0.6663, 0.9998], ["Ga", 0.3357, 0.168, 0.998], ["Ga", 0.4963, 0.4994, 0.9999], ["Ga", 0.6661, 0.8336, 0.9998], ["Ga", 0.5009, 0.0011, 0.001], ["Ga", 0.666, 0.3326, 0.0011], ["Ga", 0.8344, 0.6691, 0.001], ["Ga", 0.8325, 0.1641, 0.0006], ["N", 0.1672, 0.6687, 0.0143], ["N", 0.3354, 0.0031, 0.0139], ["N", 0.1694, 0.1688, 0.0133], ["N", 0.33, 0.4988, 0.014], ["N", 0.5002, 0.8341, 0.014], ["N", 0.4999, 0.3346, 0.0135], ["N", 0.6654, 0.6661, 0.0131], ["N", 0.8345, 0.9976, 0.014], ["N", 0.6678, 0.1664, 0.0142], ["N", 0.8329, 0.5002, 0.0134], ["N", 0.0011, 0.8353, 0.0144], ["N", 0.9987, 0.3354, 0.0125], ["Ga", 0.1671, 0.6671, 0.0558], ["Ga", 0.3335, 0.0008, 0.0556], ["Ga", 0.1678, 0.1676, 0.0553], ["Ga", 0.3324, 0.4997, 0.0555], ["Ga", 0.4997, 0.8332, 0.0557], ["Ga", 0.4992, 0.3332, 0.0554], ["Ga", 0.6662, 0.6665, 0.0554], ["Ga", 0.8335, 0.9992, 0.0558], ["Ga", 0.6668, 0.1664, 0.056], ["Ga", 0.8337, 0.5, 0.0556], ["Ga", 0.0006, 0.834, 0.056], ["Ga", 0.0004, 0.3341, 0.0551], ["N", 0.0, 0.5, 0.0695], ["N", 0.1667, 0.8333, 0.0695], ["N", 0.0, 0.0, 0.0695], ["N", 0.1667, 0.3333, 0.0695], ["N", 0.3333, 0.6667, 0.0695], ["N", 0.3333, 0.1667, 0.0695], ["N", 0.5, 0.5, 0.0695], ["N", 0.6667, 0.8333, 0.0695], ["N", 0.5, 0.0, 0.0695], ["N", 0.6667, 0.3333, 0.0695], ["N", 0.8333, 0.6667, 0.0695], ["N", 0.8333, 0.1667, 0.0695], ["Ga", 0.0, 0.5, 0.1116], ["Ga", 0.1667, 0.8333, 0.1116], ["Ga", 0.0, 0.0, 0.1116], ["Ga", 0.1667, 0.3333, 0.1116], ["Ga", 0.3333, 0.6667, 0.1116], ["Ga", 0.3333, 0.1667, 0.1116], ["Ga", 0.5, 0.5, 0.1116], ["Ga", 0.6667, 0.8333, 0.1116], ["Ga", 0.5, 0.0, 0.1116], ["Ga", 0.6667, 0.3333, 0.1116], ["Ga", 0.8333, 0.6667, 0.1116], ["Ga", 0.8333, 0.1667, 0.1116], ["N", 0.1667, 0.6667, 0.1253], ["N", 0.3333, 1.0, 0.1253], ["N", 0.1667, 0.1667, 0.1253], ["N", 0.3333, 0.5, 0.1253], ["N", 0.5, 0.8333, 0.1253], ["N", 0.5, 0.3333, 0.1253], ["N", 0.6667, 0.6667, 0.1253], ["N", 0.8333, 1.0, 0.1253], ["N", 0.6667, 0.1667, 0.1253], ["N", 0.8333, 0.5, 0.1253], ["N", 0.0, 0.8333, 0.1253], ["N", 1.0, 0.3333, 0.1253], ["Ga", 0.1667, 0.6667, 0.1673], ["Ga", 0.3333, 1.0, 0.1673], ["Ga", 0.1667, 0.1667, 0.1673], ["Ga", 0.3333, 0.5, 0.1673], ["Ga", 0.5, 0.8333, 0.1673], ["Ga", 0.5, 0.3333, 0.1673], ["Ga", 0.6667, 0.6667, 0.1673], ["Ga", 0.8333, 1.0, 0.1673], ["Ga", 0.6667, 0.1667, 0.1673], ["Ga", 0.8333, 0.5, 0.1673], ["Ga", 0.0, 0.8333, 0.1673], ["Ga", 1.0, 0.3333, 0.1673], ["N", 0.0, 0.5, 0.1811], ["N", 0.1667, 0.8333, 0.1811], ["N", 0.0, 0.0, 0.1811], ["N", 0.1667, 0.3333, 0.1811], ["N", 0.3333, 0.6667, 0.1811], ["N", 0.3333, 0.1667, 0.1811], ["N", 0.5, 0.5, 0.1811], ["N", 0.6667, 0.8333, 0.1811], ["N", 0.5, 0.0, 0.1811], ["N", 0.6667, 0.3333, 0.1811], ["N", 0.8333, 0.6667, 0.1811], ["N", 0.8333, 0.1667, 0.1811], ["Ga", 0.0, 0.5, 0.2231], ["Ga", 0.1667, 0.8333, 0.2231], ["Ga", 0.0, 0.0, 0.2231], ["Ga", 0.1667, 0.3333, 0.2231], ["Ga", 0.3333, 0.6667, 0.2231], ["Ga", 0.3333, 0.1667, 0.2231], ["Ga", 0.5, 0.5, 0.2231], ["Ga", 0.6667, 0.8333, 0.2231], ["Ga", 0.5, 0.0, 0.2231], ["Ga", 0.6667, 0.3333, 0.2231], ["Ga", 0.8333, 0.6667, 0.2231], ["Ga", 0.8333, 0.1667, 0.2231], ["N", 0.1667, 0.6667, 0.2369], ["N", 0.3333, 1.0, 0.2369], ["N", 0.1667, 0.1667, 0.2369], ["N", 0.3333, 0.5, 0.2369], ["N", 0.5, 0.8333, 0.2369], ["N", 0.5, 0.3333, 0.2369], ["N", 0.6667, 0.6667, 0.2369], ["N", 0.8333, 1.0, 0.2369], ["N", 0.6667, 0.1667, 0.2369], ["N", 0.8333, 0.5, 0.2369], ["N", 0.0, 0.8333, 0.2369], ["N", 1.0, 0.3333, 0.2369], ["H", 0.3333, 1.0, 0.2588], ["H", 0.1667, 0.1667, 0.2588], ["H", 0.3333, 0.5, 0.2588], ["H", 0.5, 0.8333, 0.2588], ["H", 0.6667, 0.6667, 0.2588], ["H", 0.6667, 0.1667, 0.2588], ["H", 0.8333, 0.5, 0.2588], ["H", 0.0, 0.8333, 0.2588], ["H", 1.0, 0.3333, 0.2588], ["O", 0.1993, 0.0164, 0.8563], ["O", 0.9697, 0.4768, 0.64], ["Ti", 0.6765, 0.5169, 0.9047], ["O", 0.7486, 0.999, 0.7978], ["N", 0.6637, 0.825, 0.6447], ["Ti", 0.3972, 0.3728, 0.7313], ["Hf", 0.6395, 0.4127, 0.8306], ["O", 0.1724, 0.6815, 0.9093], ["O", 0.1726, 0.6398, 0.7513], ["O", 0.8838, 0.2867, 0.8033], ["Ti", 0.1726, 0.9974, 0.9368], ["N", 0.9933, 0.1829, 0.6915], ["O", 0.814, 0.3516, 0.8684], ["O", 0.046, 0.7118, 0.8579], ["Hf", 0.0195, 0.348, 0.665], ["Ti", 0.8357, 0.224, 0.891], ["Hf", 0.1544, 0.6878, 0.7103], ["Hf", 0.8514, 0.5153, 0.6676], ["O", 0.8248, 0.1242, 0.9618], ["O", 0.5158, 0.9936, 0.6414], ["N", 0.3274, 0.8494, 0.6914], ["O", 0.9288, 0.172, 0.8625], ["N", 0.3556, 0.3182, 0.6925], ["O", 0.1969, 0.4114, 0.8025], ["O", 0.4821, 0.2695, 0.7404], ["O", 0.1013, 0.4924, 0.8516], ["Hf", 0.6626, 0.67, 0.6699], ["N", 0.2837, 0.1125, 0.7932], ["Ti", 0.8274, 0.9325, 0.7743], ["O", 0.8178, 0.3269, 0.6917], ["O", 0.2707, 0.3193, 0.7613], ["N", 0.1658, 0.9991, 0.6907], ["Ti", 0.4998, 0.6838, 0.7389], ["O", 0.3331, 0.9953, 0.9137], ["Hf", 0.4755, 0.8201, 0.6685], ["O", 0.0074, 0.005, 0.6439], ["O", 0.8662, 0.5683, 0.9099], ["O", 0.6466, 0.3029, 0.9618], ["O", 0.8468, 0.8327, 0.6851], ["O", 0.4284, 0.2714, 0.838], ["O", 0.1568, 0.3228, 0.6423], ["Hf", 0.6992, 0.1454, 0.7889], ["O", 0.5114, 0.8343, 0.9179], ["Ti", 0.9949, 0.6893, 0.9399], ["Hf", 0.6622, 0.1585, 0.6633], ["Hf", 0.3358, 0.3356, 0.9327], ["N", 0.3314, 0.6676, 0.9591], ["O", 0.531, 0.4452, 0.7973], ["N", 0.1712, 0.8467, 0.9596], ["O", 0.3351, 0.5091, 0.9158], ["Ti", 0.5031, 0.6728, 0.9364], ["O", 0.058, 0.8564, 0.9115], ["O", 0.35, 0.682, 0.642], ["Ti", 0.4861, 0.3268, 0.6651], ["Ti", 0.8895, 0.1951, 0.7245], ["O", 0.1442, 0.2115, 0.8351], ["O", 0.5195, 0.176, 0.691], ["O", 0.6691, 0.3326, 0.6425], ["Hf", 0.0507, 0.0717, 0.8663], ["O", 0.9717, 0.8951, 0.7849], ["O", 0.8259, 0.6527, 0.6431], ["O", 0.3806, 0.9322, 0.8534], ["O", 0.645, 0.8281, 0.9601], ["Hf", 0.2033, 0.4724, 0.7613], ["Ti", 0.0284, 0.8547, 0.669], ["Hf", 0.3439, 0.8365, 0.9377], ["Ti", 0.1657, 0.9532, 0.7743], ["O", 0.7733, 0.4891, 0.7496], ["N", 0.9889, 0.3647, 0.909], ["N", 0.1532, 0.3237, 0.957], ["O", 0.8641, 0.6821, 0.9619], ["O", 0.1236, 0.8266, 0.6413], ["N", 0.8388, 0.1704, 0.6431], ["O", 0.4773, 0.9907, 0.7933], ["Hf", 0.668, 0.3283, 0.7244], ["O", 0.5025, 0.0052, 0.96], ["O", 0.6896, 0.7602, 0.7636], ["O", 0.7203, 0.1978, 0.7463], ["O", 0.3326, 0.5258, 0.727], ["O", 0.6297, 0.6426, 0.9153], ["O", 0.3928, 0.6552, 0.7745], ["Hf", 0.6969, 0.5803, 0.7735], ["O", 0.6584, 0.5084, 0.8676], ["O", 0.0277, 0.0182, 0.9602], ["O", 0.8388, 0.0509, 0.9123], ["N", 0.8033, 0.5974, 0.8116], ["Hf", 0.3987, 0.0757, 0.8247], ["N", 0.3432, 0.1993, 0.6429], ["Ti", 0.3317, 0.0072, 0.7062], ["O", 0.1658, 0.8317, 0.8007], ["Hf", 0.2195, 0.8754, 0.8777], ["O", 0.4969, 0.852, 0.7392], ["O", 0.9237, 0.8953, 0.8471], ["O", 0.6162, 0.2251, 0.8178], ["Hf", 0.9728, 0.7754, 0.824], ["O", 0.68, 0.0176, 0.6887], ["Hf", 0.0329, 0.3215, 0.8303], ["Ti", 0.5205, 0.1892, 0.9378], ["O", 0.0237, 0.5441, 0.9595], ["O", 0.6752, 0.4764, 0.6897], ["O", 0.5308, 0.5003, 0.6436], ["Hf", 0.1588, 0.4961, 0.9354], ["O", 0.5405, 0.7106, 0.6958], ["N", 0.1452, 0.1552, 0.9114], ["O", 0.9852, 0.6835, 0.6921], ["O", 0.108, 0.5166, 0.6908], ["Hf", 0.3587, 0.8234, 0.7683], ["Hf", 0.8327, 0.0006, 0.6676], ["Hf", 0.9925, 0.5264, 0.8799], ["O", 0.6602, 0.1398, 0.9153], ["Hf", 0.312, 0.3, 0.8055], ["O", 0.0159, 0.336, 0.7436], ["Hf", 0.1833, 0.1773, 0.6705], ["Ti", 0.6862, 0.0036, 0.9355], ["N", 0.2599, 0.9198, 0.7429], ["Ti", 0.0111, 0.1506, 0.9372], ["O", 0.8745, 0.0438, 0.7438], ["O", 0.471, 0.498, 0.9606], ["O", 0.5585, 0.5409, 0.7387], ["O", 0.5174, 0.3366, 0.9149], ["N", 0.3467, 0.1698, 0.9565]]}, "definitions": "The barrier for holes is the channel's valence edge less the insulator's, and that for electrons is the insulator's conduction edge less the channel's. By our own rule, the glass's valence edge passes over one filled level for every 20 anions, which in oxides usually puts it 0.2 to 0.7 eV under the highest, and with nitrogen can put it further. Its conduction edge passes over up to as many empty levels that are spread over fewer than ten atoms.", "run_times": ["r²SCAN and HSE06 on the channel's crystal (4 atoms): 11 s on 16 vCPUs (Intel Xeon).", "melt, quench and vibrations of the glass with PET-MAD, 6 runs (104 atoms): 2,170 to 2,314 s each on 4 vCPUs (AMD EPYC).", "r²SCAN relaxation of the glass in the DFT code, 6 runs (104 atoms): 270 to 651 s each on 16 vCPUs (AMD EPYC, Intel Xeon).", "levels of the glass in the DFT code, once with HSE06 and twice with dielectric-dependent PBE0, 6 runs (104 atoms): 491 to 787 s each on 16 vCPUs (AMD EPYC).", "melt and quench of the insulator on the channel with PET-MAD, 10 runs (289 atoms): 822 to 1,958 s each on 16 vCPUs (AMD EPYC, Intel Xeon).", "r²SCAN relaxation of the stack in the DFT code, 10 runs (379 atoms): 500 to 854 s each on 16 vCPUs (AMD EPYC, Intel Xeon)."]}